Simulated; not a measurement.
{"formula": "WGa12Al6", "space_group": "R-3", "property": "plasma frequency and Fermi velocity", "method": {"name": "r²SCAN", "program": "The DFT code and BoltzTraP2 26.3.1", "known_error": "In our tests on 28 metals, its plasma frequencies missed the measured ones by 13% in the median and were mostly too high, most of all in the magnets Fe and FeSn, at 1.7 and 2.6 times the measured."}, "notes": ["BoltzTraP2 interpolated the bands from 2738 irreducible k-points. The sums over the Fermi surface are at 300 K, without spin–orbit coupling. The plasma frequency is Drude's, unscreened. All electrons are taken to have one mean free path λ, which isn't calculated. Correlations that make electrons heavier are left out."], "structure": {"cell": {"a": 8.906, "c": 14.651}, "sites": [["W", "3a", 0, 0, 0], ["Ga", "18f", 0.018, 0.1835, 0.8436], ["Ga", "18f", 0.1043, 0.5418, 0.0892], ["Al", "18f", 0.0209, 0.4874, 0.3459]], "relaxed_in": "r²SCAN", "starting_structure": "a calculated one from the Alexandria database"}, "values": {"plasma_frequency_eV": 4.76, "rms_fermi_velocity_1e5_m_per_s": 6.95, "resistivity_times_mean_free_path_1e-16_ohm_m2": 16.0, "lowest_plasma_frequency_eV": 4.61, "highest_plasma_frequency_eV": 4.83, "resistivity_times_mean_free_path_along_best_axis_1e-16_ohm_m2": 15.5, "resistivity_times_mean_free_path_along_worst_axis_1e-16_ohm_m2": 17.1}, "ground_state": {"method": "r²SCAN", "program": "dft", "energy_above_hull_meV_per_atom": 122, "magnetic_order": "none"}, "notes_on_the_results": {"notes": ["The plasma frequency is 4.83 eV in the ab plane and 4.61 along c, with a root mean square of 4.76. On their own k-mesh, these sums have 0.32 states per eV and atom at the Fermi level.", "The resistivity times λ is 15.5 × 10⁻¹⁶ Ω m² in the ab plane and 17.1 along c, with a harmonic mean of 16.0."]}, "run_times": {"this_property": ["r²SCAN single point with band energies, 10 runs (19 atoms, 162 k-points): from 20 s (bands at 46 k-points) to 2.0 min (bands at 1,369 k-points) on 16 vCPUs (Intel Xeon), summing to 13 min.", "BoltzTraP2, band interpolation and Boltzmann transport, 5 runs (19 atoms): from 4 s (8 bands, 46 irreducible k-points) to 38 s (9 bands, 2,738 irreducible k-points) on 4 vCPUs (Intel Xeon), summing to 64 s.", "Together these used 3.6 vCPU-hours."]}}